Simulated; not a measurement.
{"series": "Responses to fields and strains: AlN with n Ca on cation sites and n Ti on cation sites, in a cell of 48 formula units, stress-free", "what_changes": "the number n", "about": "These values are gathered from the members' own records, and the series may have further members that aren't given here. A pair of members is compared in the methods that have both. The methods disagree on it if two put it in opposite orders, each by more than any stated margin, and it's otherwise too close to tell if one is within that margin. Signs are counted likewise. A percentage is null where the mean size is within the margin. Agreement between methods doesn't show that they're right.", "quantities": [{"quantity": "the wurtzite phase's static permittivity along c", "methods_and_checks": ["DFT, for one domain at 0 K, from structures that the learned potential PET-MAD proposed. Each functional has its own relaxations. Against measurements, the static permittivity of stress-free cells in r²SCAN+rVV10 had errors of −35 to +15% (9 values) in AlN and its alloys."], "members": [{"member": "n = 0 (Al48N48)", "r²SCAN+rVV10": 9.15, "r²SCAN": 9.17, "PBEsol": 9.79, "LDA": 9.53, "HSE06": 9.15}, {"member": "n = 2 (Al44Ca2Ti2N48)", "r²SCAN+rVV10": 10.05, "r²SCAN": 10.08, "PBEsol": 10.78, "LDA": 10.51, "HSE06": 10.02}, {"member": "n = 4 (Al40Ca4Ti4N48)", "r²SCAN+rVV10": 11.31, "r²SCAN": 11.37, "PBEsol": 12.18, "LDA": 11.88, "HSE06": 11.26}, {"member": "n = 6 (Al36Ca6Ti6N48)", "r²SCAN+rVV10": 11.61, "r²SCAN": 11.64, "PBEsol": 12.51, "LDA": 12.27, "HSE06": 11.49}, {"member": "n = 8 (Al32Ca8Ti8N48)", "r²SCAN+rVV10": 12.68, "r²SCAN": 12.95, "PBEsol": 13.55, "LDA": 13.16, "HSE06": 13.23}, {"member": "n = 12 (Al24Ca12Ti12N48)", "r²SCAN+rVV10": 13.4, "r²SCAN": 13.46, "PBEsol": 14.48, "LDA": 14.26, "HSE06": 13.25}], "agreement": {"margin": 0.05, "all methods": {"on_each_member's_sign": {"agree": 6, "disagree": 0}, "on_each_pair's_order": {"agree": 14, "disagree": 0, "too_close_to_tell": 1}}, "r²SCAN against r²SCAN+rVV10": {"on_each_member's_sign": {"agree": 6, "disagree": 0}, "on_each_pair's_order": {"agree": 15, "disagree": 0}, "mean_difference": 0.0783, "mean_absolute_difference_as_percent_of_the_mean_size": 0.7, "mean_absolute_difference_in_changes_between_members_as_percent_of_their_mean_size": 4.7}, "PBEsol against r²SCAN+rVV10": {"on_each_member's_sign": {"agree": 6, "disagree": 0}, "on_each_pair's_order": {"agree": 15, "disagree": 0}, "mean_difference": 0.848, "mean_absolute_difference_as_percent_of_the_mean_size": 7.5, "mean_absolute_difference_in_changes_between_members_as_percent_of_their_mean_size": 9.2}, "LDA against r²SCAN+rVV10": {"on_each_member's_sign": {"agree": 6, "disagree": 0}, "on_each_pair's_order": {"agree": 15, "disagree": 0}, "mean_difference": 0.568, "mean_absolute_difference_as_percent_of_the_mean_size": 5.0, "mean_absolute_difference_in_changes_between_members_as_percent_of_their_mean_size": 10.5}, "HSE06 against r²SCAN+rVV10": {"on_each_member's_sign": {"agree": 6, "disagree": 0}, "on_each_pair's_order": {"agree": 14, "disagree": 0, "too_close_to_tell": 1}, "mean_difference": 0.0333, "mean_absolute_difference_as_percent_of_the_mean_size": 1.3, "mean_absolute_difference_in_changes_between_members_as_percent_of_their_mean_size": 13.2}}}, {"quantity": "the wurtzite phase's e33, in C/m²", "methods_and_checks": ["DFT, for one domain at 0 K, from structures that the learned potential PET-MAD proposed. Each functional has its own relaxations. Against measurements, the constants e of stress-free cells in r²SCAN+rVV10 had errors of −13 to +24% (14 values) in AlN and its alloys."], "members": [{"member": "n = 0 (Al48N48)", "r²SCAN+rVV10": 1.51, "r²SCAN": 1.46, "PBEsol": 1.59, "LDA": 1.64, "HSE06": 1.53}, {"member": "n = 2 (Al44Ca2Ti2N48)", "r²SCAN+rVV10": 1.62, "r²SCAN": 1.57, "PBEsol": 1.7, "LDA": 1.77, "HSE06": 1.63}, {"member": "n = 4 (Al40Ca4Ti4N48)", "r²SCAN+rVV10": 1.67, "r²SCAN": 1.62, "PBEsol": 1.78, "LDA": 1.86, "HSE06": 1.68}, {"member": "n = 6 (Al36Ca6Ti6N48)", "r²SCAN+rVV10": 1.68, "r²SCAN": 1.62, "PBEsol": 1.79, "LDA": 1.88, "HSE06": 1.66}, {"member": "n = 8 (Al32Ca8Ti8N48)", "r²SCAN+rVV10": 1.49, "r²SCAN": 1.37, "PBEsol": 1.61, "LDA": 1.74, "HSE06": 1.3}, {"member": "n = 12 (Al24Ca12Ti12N48)", "r²SCAN+rVV10": 1.81, "r²SCAN": 1.73, "PBEsol": 1.94, "LDA": 2.07, "HSE06": 1.73}], "agreement": {"margin": 0.015, "all methods": {"on_each_member's_sign": {"agree": 6, "disagree": 0}, "on_each_pair's_order": {"agree": 13, "disagree": 2}}, "r²SCAN against r²SCAN+rVV10": {"on_each_member's_sign": {"agree": 6, "disagree": 0}, "on_each_pair's_order": {"agree": 14, "disagree": 0, "too_close_to_tell": 1}, "mean_difference": -0.0683, "mean_absolute_difference_as_percent_of_the_mean_size": 4.2, "mean_absolute_difference_in_changes_between_members_as_percent_of_their_mean_size": 20.8}, "PBEsol against r²SCAN+rVV10": {"on_each_member's_sign": {"agree": 6, "disagree": 0}, "on_each_pair's_order": {"agree": 13, "disagree": 1, "too_close_to_tell": 1}, "mean_difference": 0.105, "mean_absolute_difference_as_percent_of_the_mean_size": 6.4, "mean_absolute_difference_in_changes_between_members_as_percent_of_their_mean_size": 17.1}, "LDA against r²SCAN+rVV10": {"on_each_member's_sign": {"agree": 6, "disagree": 0}, "on_each_pair's_order": {"agree": 13, "disagree": 1, "too_close_to_tell": 1}, "mean_difference": 0.197, "mean_absolute_difference_as_percent_of_the_mean_size": 12.1, "mean_absolute_difference_in_changes_between_members_as_percent_of_their_mean_size": 44.4}, "HSE06 against r²SCAN+rVV10": {"on_each_member's_sign": {"agree": 6, "disagree": 0}, "on_each_pair's_order": {"agree": 14, "disagree": 0, "too_close_to_tell": 1}, "mean_difference": -0.0417, "mean_absolute_difference_as_percent_of_the_mean_size": 3.4, "mean_absolute_difference_in_changes_between_members_as_percent_of_their_mean_size": 62.5}}}, {"quantity": "the wurtzite phase's d33 with its plane clamped, in pm/V", "methods_and_checks": ["DFT, for one domain at 0 K, from structures that the learned potential PET-MAD proposed. Each functional has its own relaxations. Against measurements, the constants d of stress-free cells in r²SCAN+rVV10 had errors of −22 to +28% (9 values) in AlN and its alloys."], "members": [{"member": "n = 0 (Al48N48)", "r²SCAN+rVV10": 3.92, "r²SCAN": 3.81, "PBEsol": 4.48, "LDA": 4.43, "HSE06": 4.02}, {"member": "n = 2 (Al44Ca2Ti2N48)", "r²SCAN+rVV10": 4.84, "r²SCAN": 4.69, "PBEsol": 5.53, "LDA": 5.53, "HSE06": 4.9}, {"member": "n = 4 (Al40Ca4Ti4N48)", "r²SCAN+rVV10": 5.62, "r²SCAN": 5.45, "PBEsol": 6.56, "LDA": 6.59, "HSE06": 5.65}, {"member": "n = 6 (Al36Ca6Ti6N48)", "r²SCAN+rVV10": 6.31, "r²SCAN": 6.07, "PBEsol": 7.35, "LDA": 7.48, "HSE06": 6.24}, {"member": "n = 8 (Al32Ca8Ti8N48)", "r²SCAN+rVV10": 6.12, "r²SCAN": 5.66, "PBEsol": 7.28, "LDA": 7.58, "HSE06": 5.42}, {"member": "n = 12 (Al24Ca12Ti12N48)", "r²SCAN+rVV10": 9.24, "r²SCAN": 8.77, "PBEsol": 10.95, "LDA": 11.46, "HSE06": 8.77}], "agreement": {"margin": 0.05, "all methods": {"on_each_member's_sign": {"agree": 6, "disagree": 0}, "on_each_pair's_order": {"agree": 13, "disagree": 2}}, "r²SCAN against r²SCAN+rVV10": {"on_each_member's_sign": {"agree": 6, "disagree": 0}, "on_each_pair's_order": {"agree": 15, "disagree": 0}, "mean_difference": -0.267, "mean_absolute_difference_as_percent_of_the_mean_size": 4.4, "mean_absolute_difference_in_changes_between_members_as_percent_of_their_mean_size": 8.9}, "PBEsol against r²SCAN+rVV10": {"on_each_member's_sign": {"agree": 6, "disagree": 0}, "on_each_pair's_order": {"agree": 15, "disagree": 0}, "mean_difference": 1.02, "mean_absolute_difference_as_percent_of_the_mean_size": 16.9, "mean_absolute_difference_in_changes_between_members_as_percent_of_their_mean_size": 23.0}, "LDA against r²SCAN+rVV10": {"on_each_member's_sign": {"agree": 6, "disagree": 0}, "on_each_pair's_order": {"agree": 14, "disagree": 1}, "mean_difference": 1.17, "mean_absolute_difference_as_percent_of_the_mean_size": 19.5, "mean_absolute_difference_in_changes_between_members_as_percent_of_their_mean_size": 35.1}, "HSE06 against r²SCAN+rVV10": {"on_each_member's_sign": {"agree": 6, "disagree": 0}, "on_each_pair's_order": {"agree": 14, "disagree": 1}, "mean_difference": -0.175, "mean_absolute_difference_as_percent_of_the_mean_size": 4.0, "mean_absolute_difference_in_changes_between_members_as_percent_of_their_mean_size": 18.1}}}, {"quantity": "the wurtzite phase's thickness coupling kt², in %", "methods_and_checks": ["DFT, for one domain at 0 K, from structures that the learned potential PET-MAD proposed. Each functional has its own relaxations. Against measurements, the coupling of stress-free cells in r²SCAN+rVV10 had errors of −4 to +94% (7 values) in AlN and its alloys."], "members": [{"member": "n = 0 (Al48N48)", "r²SCAN+rVV10": 6.8, "r²SCAN": 6.4, "PBEsol": 7.6, "LDA": 7.9, "HSE06": 7.1}, {"member": "n = 2 (Al44Ca2Ti2N48)", "r²SCAN+rVV10": 8.1, "r²SCAN": 7.6, "PBEsol": 9.0, "LDA": 9.5, "HSE06": 8.2}, {"member": "n = 4 (Al40Ca4Ti4N48)", "r²SCAN+rVV10": 8.6, "r²SCAN": 8.1, "PBEsol": 9.8, "LDA": 10.5, "HSE06": 8.7}, {"member": "n = 6 (Al36Ca6Ti6N48)", "r²SCAN+rVV10": 9.4, "r²SCAN": 8.7, "PBEsol": 10.6, "LDA": 11.5, "HSE06": 9.2}, {"member": "n = 8 (Al32Ca8Ti8N48)", "r²SCAN+rVV10": 7.5, "r²SCAN": 6.3, "PBEsol": 8.9, "LDA": 10.2, "HSE06": 5.7}, {"member": "n = 12 (Al24Ca12Ti12N48)", "r²SCAN+rVV10": 12.3, "r²SCAN": 11.3, "PBEsol": 14.2, "LDA": 15.8, "HSE06": 11.5}], "agreement": {"margin": 0.15, "all methods": {"on_each_member's_sign": {"agree": 6, "disagree": 0}, "on_each_pair's_order": {"agree": 13, "disagree": 2}}, "r²SCAN against r²SCAN+rVV10": {"on_each_member's_sign": {"agree": 6, "disagree": 0}, "on_each_pair's_order": {"agree": 14, "disagree": 0, "too_close_to_tell": 1}, "mean_difference": -0.717, "mean_absolute_difference_as_percent_of_the_mean_size": 8.2, "mean_absolute_difference_in_changes_between_members_as_percent_of_their_mean_size": 16.9}, "PBEsol against r²SCAN+rVV10": {"on_each_member's_sign": {"agree": 6, "disagree": 0}, "on_each_pair's_order": {"agree": 14, "disagree": 0, "too_close_to_tell": 1}, "mean_difference": 1.23, "mean_absolute_difference_as_percent_of_the_mean_size": 14.0, "mean_absolute_difference_in_changes_between_members_as_percent_of_their_mean_size": 20.8}, "LDA against r²SCAN+rVV10": {"on_each_member's_sign": {"agree": 6, "disagree": 0}, "on_each_pair's_order": {"agree": 14, "disagree": 1}, "mean_difference": 2.12, "mean_absolute_difference_as_percent_of_the_mean_size": 24.1, "mean_absolute_difference_in_changes_between_members_as_percent_of_their_mean_size": 47.8}, "HSE06 against r²SCAN+rVV10": {"on_each_member's_sign": {"agree": 6, "disagree": 0}, "on_each_pair's_order": {"agree": 14, "disagree": 1}, "mean_difference": -0.383, "mean_absolute_difference_as_percent_of_the_mean_size": 6.3, "mean_absolute_difference_in_changes_between_members_as_percent_of_their_mean_size": 40.1}}}, {"quantity": "the wurtzite phase's C33, in GPa", "methods_and_checks": ["DFT, for one domain at 0 K, from structures that the learned potential PET-MAD proposed. Each functional has its own relaxations. Against measurements, the stiffness of stress-free cells in r²SCAN+rVV10 had errors of −16 to +14% (19 values) in AlN and its alloys."], "members": [{"member": "n = 0 (Al48N48)", "r²SCAN+rVV10": 384.0, "r²SCAN": 384.0, "PBEsol": 354.0, "LDA": 371.0, "HSE06": 381.0}, {"member": "n = 2 (Al44Ca2Ti2N48)", "r²SCAN+rVV10": 335.0, "r²SCAN": 335.0, "PBEsol": 307.0, "LDA": 321.0, "HSE06": 333.0}, {"member": "n = 4 (Al40Ca4Ti4N48)", "r²SCAN+rVV10": 298.0, "r²SCAN": 298.0, "PBEsol": 272.0, "LDA": 283.0, "HSE06": 296.0}, {"member": "n = 6 (Al36Ca6Ti6N48)", "r²SCAN+rVV10": 266.0, "r²SCAN": 267.0, "PBEsol": 243.0, "LDA": 252.0, "HSE06": 266.0}, {"member": "n = 8 (Al32Ca8Ti8N48)", "r²SCAN+rVV10": 243.0, "r²SCAN": 242.0, "PBEsol": 222.0, "LDA": 230.0, "HSE06": 240.0}, {"member": "n = 12 (Al24Ca12Ti12N48)", "r²SCAN+rVV10": 195.0, "r²SCAN": 197.0, "PBEsol": 177.0, "LDA": 181.0, "HSE06": 198.0}], "agreement": {"margin": 1.5, "all methods": {"on_each_member's_sign": {"agree": 6, "disagree": 0}, "on_each_pair's_order": {"agree": 15, "disagree": 0}}, "r²SCAN against r²SCAN+rVV10": {"on_each_member's_sign": {"agree": 6, "disagree": 0}, "on_each_pair's_order": {"agree": 15, "disagree": 0}, "mean_difference": 0.333, "mean_absolute_difference_as_percent_of_the_mean_size": 0.2, "mean_absolute_difference_in_changes_between_members_as_percent_of_their_mean_size": 1.4}, "PBEsol against r²SCAN+rVV10": {"on_each_member's_sign": {"agree": 6, "disagree": 0}, "on_each_pair's_order": {"agree": 15, "disagree": 0}, "mean_difference": -24.3, "mean_absolute_difference_as_percent_of_the_mean_size": 8.5, "mean_absolute_difference_in_changes_between_members_as_percent_of_their_mean_size": 6.7}, "LDA against r²SCAN+rVV10": {"on_each_member's_sign": {"agree": 6, "disagree": 0}, "on_each_pair's_order": {"agree": 15, "disagree": 0}, "mean_difference": -13.8, "mean_absolute_difference_as_percent_of_the_mean_size": 4.8, "mean_absolute_difference_in_changes_between_members_as_percent_of_their_mean_size": 1.0}, "HSE06 against r²SCAN+rVV10": {"on_each_member's_sign": {"agree": 6, "disagree": 0}, "on_each_pair's_order": {"agree": 15, "disagree": 0}, "mean_difference": -1.17, "mean_absolute_difference_as_percent_of_the_mean_size": 0.8, "mean_absolute_difference_in_changes_between_members_as_percent_of_their_mean_size": 3.1}}}]}